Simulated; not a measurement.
{"material": "amorphous SiO₂/largely crystalline HfO₂ with an oxide layer of 75% Dy and 25% Tl", "family": "dipole layers between amorphous silica and largely crystalline hafnia", "design": {"dopant": "Tl", "codopant": "Dy", "share": 75}, "added_cations_1e14_per_cm2": {"Dy": 5.44, "Tl": 1.81}, "method": "Learned potentials made this structure. NEP89 quenched the two films, and PET-MAD relaxed them, and then, with every mass set to 25 u, melted the middle of the stack at 5000 K, held it at 3200 K for 4.5 ps, cooled it to 1400 K in 9 ps and then to 100 K, and relaxed it. r²SCAN in our DFT code at 500 eV (PAW, Γ point, dipole correction) then relaxed it for up to 12 steps, towards 0.12 eV/Å. Atoms tagged 0 stayed where the potentials put them, and those tagged 2 moved as one body. The undoped stacks' and crystalline oxides' values were calculated beforehand in our DFT code, with the same PAW files. A threshold shift is the vacuum step of a blank, which is the same stack with a layer of HfO₂, less this stack's. The learned potential is poor for open 4f shells, so it melted Y in place of Dy, and only the DFT relaxation tells the two apart. There Dy is trivalent, with its 4f electrons held in the core, so their levels are left out of the gap.", "check_against_measurements": "This method missed its check: for six elements, differences between mean shifts were 0.32 V off, where 0.25 was allowed and predicting no change gives 0.44. That supports a large change's direction, and not its size. The other quantities are unchecked. Measured with Dy alone, in other stacks: about −0.25 V from a 1 nm cap, of which an unknown share reached the interface (Van Elshocht et al., Journal of Vacuum Science and Technology B 27, 209, 2009). No measured shift was compared for Tl.", "limits": "There is no silicon channel, gate metal or fixed charge, and the layer was put at the interface by hand. The potentials have no explicit long-range electrostatics. PET-MAD's energies favour large dipoles more than r²SCAN's do, so it probably exaggerates differences between layers. The slab's free faces can set its gap. The melt's height is fixed by an assumed volume for each oxide, which the added thickness mostly repeats.", "note": "This is one small glass. Its step scatters from glass to glass by 0.6 to 1.2 V, depending on the layer, so only the mean of many is a prediction. A state's shares are as our DFT code divides it among the atoms, and another division would give other shares.", "caution": "Some of these results are doubtful; see the notes after them.", "zero_of_the_shifts": "The blank only adds HfO₂ to HfO₂, which should shift nothing, yet its vacuum step lies 0.26 ± 0.05 V from that of the stack with no layer, for an unknown cause. So the zero of these shifts is unsure by about that much, and those from the blank were mostly more negative than the measured ones.", "threshold_shift_of_all_cells_V": {"mean": -0.504, "standard_error": 0.078, "cells": 124, "mean_from_the_stack_with_no_layer": -0.222}, "r2SCAN": {"vacuum_step_hafnia_less_silica_eV": -1.321, "slab_gap_eV": 3.996, "highest_filled_state_shares": {"O": 0.8, "Si": 0.01, "Hf": 0.02, "Tl": 0.15, "Dy": 0.02}, "lowest_empty_state_shares": {"O": 0.34, "Si": 0.01, "Hf": 0.06, "Tl": 0.55, "Dy": 0.03}, "threshold_shift_V": -0.094, "largest_force_left_eV_per_angstrom": 0.456, "dopants": {"Dy": {"effective_coordination_number": 5.79, "oxygen_bond_angstrom": 2.274, "share_of_its_oxygens_on_Si": 0.14, "share_of_its_oxygens_on_Hf": 0.89}, "Tl": {"effective_coordination_number": 4.19, "oxygen_bond_angstrom": 2.848, "share_of_its_oxygens_on_Si": 0.78, "share_of_its_oxygens_on_Hf": 0.33}}, "Si_O_Si_bridges": 44, "oxygens_on_one_Si": 8, "O_O_bonds": 0}, "structure_from_the_learned_potentials": {"cell_angstrom": [10.5, 10.5, 29.0], "elements": "O O O O O Si Si O Si Si Si O Si Si O O O Si O Si Si O O Si Si Si O O O O O Si O O O O O O O O Si O O O Si O O O O O O O O Si O O O Si Si O Si Si Si O Si O Si O O O O O Hf O O O Hf O Hf O O O O O O O Hf O O O Hf Hf O O O O Hf O O O O O O Hf Hf O Hf O Hf O O Hf O O Hf Hf O O Hf O Hf O Hf O Hf O Hf O O Hf O Hf O O Hf O O O O O O O Hf Hf O Tl Dy O Dy O O O O O Dy O Dy O Tl O Dy Dy", "tags": "101011000000111100101101001100010011001110100001010111001011010010110110211222221212112212212221212111111112222111222112211211122212121221211211111111111111111111", "positions_angstrom": [[9.338, 7.451, 10.036], [6.463, 9.793, 5.321], [8.594, 6.472, 12.329], [7.145, 3.904, 5.702], [6.067, 8.325, 12.771], [9.285, 0.848, 9.042], [5.062, 9.721, 6.159], [4.737, 3.018, 6.245], [2.286, 0.317, 6.238], [1.471, 7.931, 7.508], [6.609, 5.971, 8.594], [3.157, 4.156, 7.975], [4.485, 5.346, 13.969], [8.55, 6.207, 10.757], [1.165, 8.202, 9.106], [3.767, 5.598, 12.496], [5.326, 6.929, 8.22], [5.747, 4.28, 6.436], [2.869, 0.535, 13.44], [3.699, 2.698, 7.435], [10.49, 8.599, 10.18], [4.731, 4.096, 10.513], [3.79, 0.089, 5.603], [3.456, 4.942, 11.063], [8.681, 3.822, 6.27], [6.807, 9.943, 8.588], [9.869, 10.078, 9.816], [4.565, 9.946, 11.544], [4.597, 8.189, 6.049], [6.177, 4.528, 7.987], [0.676, 4.201, 8.614], [4.777, 2.494, 10.2], [8.748, 3.639, 7.89], [8.982, 10.395, 5.382], [4.12, 7.488, 17.918], [7.014, 6.062, 10.156], [1.889, 9.407, 6.95], [8.011, 6.479, 7.873], [9.729, 2.228, 9.812], [7.662, 0.777, 8.96], [2.131, 4.584, 9.182], [4.516, 2.015, 8.654], [6.243, 2.072, 10.749], [9.978, 0.842, 7.598], [9.97, 1.032, 5.982], [5.452, 10.163, 7.698], [8.366, 7.775, 5.559], [2.196, 3.886, 10.711], [2.732, 6.909, 7.255], [0.346, 8.805, 11.74], [0.962, 0.732, 5.374], [3.634, 1.769, 11.128], [7.658, 2.458, 13.126], [3.998, 0.757, 12.343], [9.45, 2.54, 5.623], [2.49, 1.681, 7.112], [0.539, 7.052, 14.322], [7.912, 9.303, 5.9], [6.094, 9.409, 11.54], [6.481, 9.102, 9.971], [9.066, 6.73, 6.614], [5.312, 8.153, 14.258], [4.341, 6.862, 6.91], [4.889, 5.607, 6.005], [6.723, 1.555, 12.217], [9.337, 5.275, 5.932], [9.711, 3.744, 9.187], [5.331, 1.366, 13.091], [0.046, 7.358, 6.944], [2.88, 5.929, 9.851], [9.261, 4.785, 10.322], [7.828, 9.237, 7.534], [9.614, 9.179, 22.139], [4.167, 5.662, 20.044], [3.942, 4.213, 17.87], [0.227, 0.429, 21.86], [6.945, 7.428, 23.23], [5.794, 2.179, 23.669], [4.354, 2.177, 22.15], [2.986, 9.17, 23.612], [1.709, 8.916, 19.38], [0.542, 5.679, 23.675], [3.689, 2.164, 19.796], [5.794, 5.682, 23.669], [6.592, 0.169, 17.892], [9.311, 2.11, 19.934], [6.946, 3.929, 23.235], [2.985, 5.673, 23.623], [1.631, 5.829, 19.652], [0.227, 3.927, 21.863], [9.611, 2.179, 22.142], [2.962, 7.375, 19.576], [2.949, 0.427, 21.664], [5.474, 3.927, 21.853], [2.986, 2.169, 23.628], [9.039, 0.229, 17.665], [9.613, 5.679, 22.138], [1.191, 0.795, 18.337], [0.542, 2.176, 23.679], [3.31, 2.178, 16.21], [6.783, 2.304, 19.344], [1.371, 3.684, 18.23], [5.85, 9.205, 15.381], [7.62, 0.075, 16.032], [2.088, 7.314, 15.397], [3.992, 0.043, 17.854], [2.722, 0.269, 19.428], [5.476, 7.425, 21.844], [4.357, 5.675, 22.149], [2.952, 7.415, 21.664], [8.233, 2.182, 23.607], [8.031, 3.849, 19.574], [4.162, 9.136, 20.04], [8.367, 1.933, 15.779], [1.694, 7.424, 23.249], [1.692, 3.924, 23.255], [8.202, 3.929, 21.65], [6.35, 3.889, 16.678], [2.392, 3.903, 16.345], [8.202, 0.433, 21.65], [6.943, 0.429, 23.233], [9.412, 5.664, 20.06], [5.476, 9.057, 18.41], [8.233, 9.179, 23.6], [2.879, 4.1, 19.568], [9.196, 4.125, 17.924], [7.994, 0.405, 19.504], [2.95, 3.916, 21.671], [0.543, 9.176, 23.676], [4.359, 9.175, 22.141], [6.957, 5.557, 19.368], [1.694, 0.425, 23.251], [9.622, 7.287, 18.031], [0.23, 7.429, 21.855], [0.107, 5.546, 18.338], [5.794, 9.179, 23.663], [8.234, 5.683, 23.602], [6.844, 9.143, 19.899], [8.204, 7.427, 21.648], [9.349, 9.238, 19.926], [1.771, 9.095, 16.223], [5.472, 0.429, 21.848], [6.668, 2.881, 14.968], [8.109, 7.437, 19.465], [1.469, 6.029, 16.857], [9.548, 4.683, 14.474], [5.15, 2.15, 17.75], [3.23, 5.376, 15.042], [3.533, 0.033, 15.54], [3.681, 8.332, 14.394], [7.242, 0.006, 12.0], [6.827, 7.649, 17.834], [5.501, 6.534, 14.518], [5.294, 3.998, 13.991], [0.187, 9.272, 17.882], [0.68, 3.249, 15.663], [10.186, 2.222, 17.372], [5.816, 1.285, 15.704], [0.507, 1.078, 12.4], [8.794, 9.469, 14.935], [5.621, 5.751, 17.685], [9.521, 8.165, 13.343]]}, "structure_after_r2SCAN": {"cell_angstrom": [10.5, 10.5, 29.0], "elements": "O O O O O Si Si O Si Si Si O Si Si O O O Si O Si Si O O Si Si Si O O O O O Si O O O O O O O O Si O O O Si O O O O O O O O Si O O O Si Si O Si Si Si O Si O Si O O O O O Hf O O O Hf O Hf O O O O O O O Hf O O O Hf Hf O O O O Hf O O O O O O Hf Hf O Hf O Hf O O Hf O O Hf Hf O O Hf O Hf O Hf O Hf O Hf O O Hf O Hf O O Hf O O O O O O O Hf Hf O Tl Dy O Dy O O O O O Dy O Dy O Tl O Dy Dy", "tags": "101011000000111100101101001100010011001110100001010111001011010010110110211222221212112212212221212111111112222111222112211211122212121221211211111111111111111111", "positions_angstrom": [[9.362, 7.41, 10.026], [6.463, 9.793, 5.321], [8.69, 6.387, 12.326], [7.145, 3.904, 5.702], [5.983, 7.858, 12.403], [9.326, 0.803, 9.057], [5.062, 9.721, 6.159], [4.737, 3.018, 6.245], [2.286, 0.317, 6.238], [1.471, 7.931, 7.508], [6.609, 5.971, 8.594], [3.157, 4.156, 7.975], [4.629, 4.854, 13.83], [8.575, 6.167, 10.747], [1.188, 8.172, 9.105], [3.744, 5.317, 12.517], [5.326, 6.929, 8.22], [5.747, 4.28, 6.436], [2.882, 0.195, 13.247], [3.699, 2.698, 7.435], [10.522, 8.546, 10.188], [4.78, 3.989, 10.518], [3.79, 0.089, 5.603], [3.467, 4.79, 11.04], [8.681, 3.822, 6.27], [6.807, 9.943, 8.588], [9.93, 10.042, 9.835], [4.583, 9.732, 11.373], [4.597, 8.189, 6.049], [6.177, 4.528, 7.987], [0.676, 4.201, 8.614], [4.796, 2.395, 10.2], [8.748, 3.639, 7.89], [8.982, 10.395, 5.382], [3.94, 6.811, 17.48], [7.038, 6.033, 10.154], [1.889, 9.407, 6.95], [8.011, 6.479, 7.873], [9.76, 2.197, 9.802], [7.702, 0.73, 9.0], [2.129, 4.528, 9.181], [4.516, 2.015, 8.654], [6.25, 1.872, 10.666], [9.978, 0.842, 7.598], [9.97, 1.032, 5.982], [5.452, 10.163, 7.698], [8.366, 7.775, 5.559], [2.226, 3.734, 10.652], [2.732, 6.909, 7.255], [0.417, 8.682, 11.738], [0.962, 0.732, 5.374], [3.673, 1.633, 11.118], [7.758, 2.096, 12.948], [4.047, 0.511, 12.222], [9.45, 2.54, 5.623], [2.49, 1.681, 7.112], [0.95, 6.371, 14.03], [7.912, 9.303, 5.9], [6.076, 9.102, 11.372], [6.492, 8.929, 9.813], [9.066, 6.73, 6.614], [5.513, 7.609, 13.978], [4.341, 6.862, 6.91], [4.889, 5.607, 6.005], [6.792, 1.233, 12.048], [9.337, 5.275, 5.932], [9.718, 3.711, 9.178], [5.418, 1.038, 12.975], [0.046, 7.358, 6.944], [2.88, 5.842, 9.9], [9.273, 4.734, 10.331], [7.828, 9.237, 7.534], [9.504, 8.442, 21.772], [4.063, 4.961, 19.645], [3.849, 3.466, 17.592], [0.117, -0.308, 21.493], [6.836, 6.691, 22.863], [5.685, 1.442, 23.302], [4.245, 1.44, 21.783], [2.876, 8.433, 23.245], [1.584, 8.186, 18.902], [0.432, 4.942, 23.308], [3.559, 1.427, 19.448], [5.685, 4.945, 23.302], [6.54, -0.572, 17.586], [9.229, 1.417, 19.618], [6.837, 3.192, 22.868], [2.875, 4.936, 23.256], [1.503, 5.09, 19.367], [0.118, 3.19, 21.496], [9.502, 1.442, 21.775], [2.802, 6.654, 19.187], [2.839, -0.31, 21.297], [5.365, 3.19, 21.486], [2.876, 1.432, 23.261], [8.989, -0.322, 17.451], [9.503, 4.942, 21.771], [1.152, 0.11, 17.879], [0.433, 1.439, 23.312], [3.258, 1.58, 15.909], [6.701, 1.577, 19.034], [1.272, 3.008, 17.849], [6.374, 8.521, 14.962], [7.667, -0.572, 15.82], [2.336, 6.695, 15.295], [3.926, -0.65, 17.534], [2.586, -0.477, 19.05], [5.366, 6.688, 21.477], [4.248, 4.938, 21.782], [2.842, 6.678, 21.297], [8.124, 1.446, 23.24], [7.95, 3.129, 19.202], [4.022, 8.377, 19.676], [8.306, 1.294, 15.463], [1.585, 6.687, 22.882], [1.583, 3.187, 22.888], [8.093, 3.192, 21.283], [6.244, 3.176, 16.439], [2.357, 3.293, 16.04], [8.092, -0.304, 21.283], [6.833, -0.308, 22.866], [9.314, 4.944, 19.692], [5.389, 8.352, 18.108], [8.124, 8.442, 23.233], [2.748, 3.377, 19.233], [9.126, 3.426, 17.553], [7.91, -0.29, 19.197], [2.84, 3.18, 21.304], [0.434, 8.44, 23.309], [4.25, 8.438, 21.774], [6.861, 4.823, 19.052], [1.585, -0.312, 22.884], [9.5, 6.585, 17.663], [0.121, 6.692, 21.488], [0.004, 4.869, 18.0], [5.685, 8.442, 23.296], [8.125, 4.946, 23.235], [6.717, 8.416, 19.604], [8.095, 6.69, 21.28], [9.232, 8.505, 19.56], [1.712, 8.493, 15.826], [5.363, -0.308, 21.481], [6.551, 2.184, 14.75], [8.005, 6.725, 19.114], [1.479, 5.432, 16.638], [9.578, 4.06, 13.843], [5.054, 1.438, 17.503], [3.495, 4.816, 15.024], [3.347, -0.519, 15.307], [3.923, 7.862, 14.351], [7.234, -0.335, 11.881], [6.678, 6.915, 17.535], [5.701, 6.006, 14.241], [5.379, 3.486, 13.696], [0.012, 8.606, 17.366], [0.692, 2.631, 15.25], [10.153, 1.58, 16.947], [5.718, 0.58, 15.489], [0.58, 0.967, 12.37], [9.248, 8.864, 15.172], [5.462, 5.021, 17.439], [9.966, 7.74, 13.419]]}, "notes_on_the_results": {"known_limit": "Where our DFT code holds a lanthanide's 4f shell in the core, it uses pslibrary's PAW files with an added f projector. That projector was set by agreement with VASP, so a repeat in VASP isn't wholly independent. "}, "run_times": ["melt and quench of 2 cells with the learned potential PET-MAD, 64 runs (162 atoms): 2,609 to 7,715 s each on 4 vCPUs (AMD EPYC, Intel Xeon).", "r²SCAN relaxation in our DFT code, 124 runs (162 atoms): 99 to 851 s each on 16 vCPUs (AMD EPYC, Intel Xeon).", "HSE06 single point in our DFT code, 4 runs (162 atoms): 441 to 795 s each on 16 vCPUs (AMD EPYC, Intel Xeon)."]}